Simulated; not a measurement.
{"series": "Splitting the dimer of MCl2(SMe), in the gas", "what_changes": "the central atom, M", "about": "These values are gathered from the members' own records, and the series may have further members that aren't given here. A pair of members is compared in the methods that have both. The methods disagree on it if two put it in opposite orders, each by more than any stated margin, and it's otherwise too close to tell if one is within that margin. Signs are counted likewise. A percentage is null where the mean size is within the margin. Agreement between methods doesn't show that they're right.", "quantities": [{"quantity": "the reaction's enthalpy at 298 K, in kJ/mol", "methods_and_checks": ["Single points, in Gaussian bases, on PBE0-D3(BJ) structures, with shared vibrational and spin–orbit terms. CCSD(T) is in a triple-zeta basis, with MP2's correction to quadruple zeta. A member may never have been made. The check that follows covers only the members that are marked as within it. On 20 measured enthalpies of splitting dimers (halides of Li, Na, K, Al, Ga, In, Sn and Fe, and Al2Me6), ωB97M-V is off by a mean of 5 kJ/mol (3.1%), and passes the marks that were set beforehand."], "members": [{"member": "BCl2(SMe)", "note": "The dimer is bridged by 2 SMe.", "ωB97M-V": 36.1, "PBE0-D3(BJ)": 50.6, "r²SCAN-D4": 31.5, "ωB97M(2)": 36.0, "CCSD(T)": 35.6}, {"member": "AlCl2(SMe)", "note": "The dimer is bridged by 2 SMe.", "ωB97M-V": 202.8, "PBE0-D3(BJ)": 216.9, "r²SCAN-D4": 206.4, "ωB97M(2)": 202.6, "CCSD(T)": 200.6}, {"member": "GaCl2(SMe)", "note": "The dimer is bridged by 2 SMe.", "ωB97M-V": 154.8, "PBE0-D3(BJ)": 164.9, "r²SCAN-D4": 159.0, "ωB97M(2)": 159.4, "CCSD(T)": 158.4}, {"member": "InCl2(SMe)", "note": "The dimer is bridged by 2 SMe.", "ωB97M-V": 172.5, "PBE0-D3(BJ)": 176.0, "r²SCAN-D4": 173.1, "ωB97M(2)": 177.6, "CCSD(T)": 173.6}], "agreement": {"margin": 4.0, "all methods": {"on_each_member's_sign": {"agree": 4, "disagree": 0}, "on_each_pair's_order": {"agree": 6, "disagree": 0}}, "PBE0-D3(BJ) against ωB97M-V": {"on_each_member's_sign": {"agree": 4, "disagree": 0}, "on_each_pair's_order": {"agree": 6, "disagree": 0}, "mean_difference": 10.5, "mean_absolute_difference_as_percent_of_the_mean_size": 7.5, "mean_absolute_difference_in_changes_between_members_as_percent_of_their_mean_size": 7.1}, "r²SCAN-D4 against ωB97M-V": {"on_each_member's_sign": {"agree": 4, "disagree": 0}, "on_each_pair's_order": {"agree": 6, "disagree": 0}, "mean_difference": 0.95, "mean_absolute_difference_as_percent_of_the_mean_size": 2.3, "mean_absolute_difference_in_changes_between_members_as_percent_of_their_mean_size": 5.7}, "ωB97M(2) against ωB97M-V": {"on_each_member's_sign": {"agree": 4, "disagree": 0}, "on_each_pair's_order": {"agree": 6, "disagree": 0}, "mean_difference": 2.35, "mean_absolute_difference_as_percent_of_the_mean_size": 1.8, "mean_absolute_difference_in_changes_between_members_as_percent_of_their_mean_size": 4.0}, "CCSD(T) against ωB97M-V": {"on_each_member's_sign": {"agree": 4, "disagree": 0}, "on_each_pair's_order": {"agree": 6, "disagree": 0}, "mean_difference": 0.5, "mean_absolute_difference_as_percent_of_the_mean_size": 1.3, "mean_absolute_difference_in_changes_between_members_as_percent_of_their_mean_size": 3.7}}}]}